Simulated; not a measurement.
{"formula": "Hf3NbFe2", "space_group": "P4/mmm", "property": "Bader charges", "method": {"name": "r²SCAN, with Bader's analysis of the density", "program": "our DFT code", "known_error": "In our tests on over 100 crystals, our DFT code's and VASP's mean charges of an element differed by 0.01 e in the median, and by about 0.3 e at most, in perchlorates, where our DFT code's match a calculation with all the electrons."}, "notes": ["Sites are numbered by element in the order of the structure's list, and are given only where an element's atoms differ by 0.05 e or more.", "A Bader charge is not an oxidation state: in a salt it's usually smaller, and in an alloy it also counts how the atoms share the space.", "Our own script averages the atoms' charges, and gives any maximum of the density on a bond between two like atoms of a non-metal or metalloid to those atoms.", "Electrons between the atoms, as in an electride, count as an atom's unless the density has a maximum there.", "The values leave out spin–orbit coupling.", "The remaining notes are on the crystal's structure and ground state.", "r²SCAN puts the magnetic metals Cr, Fe and Co too low in energy beside many of their compounds, so one that has been made can seem unstable, most of all where that element is among its competing phases.", "r²SCAN can give a metal moments that are too large, or that the real one lacks, and can choose the wrong order."], "structure": {"cell": {"a": 3.165, "c": 10.225}, "sites": [["Hf", "1a", 0, 0, 0], ["Hf", "2g", 0, 0, 0.302], ["Nb", "1d", 0.5, 0.5, 0.5], ["Fe", "2h", 0.5, 0.5, 0.1538]], "relaxed_in": "r²SCAN", "starting_structure": "a calculated one from the Alexandria database"}, "values": {"mean_charges_e": {"Hf": 1.08, "Nb": -0.56, "Fe": -1.33}, "charges_of_unlike_sites_e": {"Hf1": 1.26, "Hf2": 0.98}, "mean_basin_volumes_Å3": {"Hf": 15.1, "Nb": 22.2, "Fe": 17.5}}, "ground_state": {"method": "r²SCAN", "program": "our DFT code", "energy_above_hull_meV_per_atom": 85, "magnetic_order": "antiferromagnetic"}, "run_times": {"this_property": ["Our DFT code, r²SCAN single point with Bader charges (12 atoms, 484 k-points, spin-polarised): 76 s on 16 vCPUs (Intel Xeon)."]}}